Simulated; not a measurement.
{"material": "amorphous Zn₄₆Al₂₇Hf₁₅In₁₂ oxide", "family": "amorphous oxide semiconductors", "design": {"base": "Zn", "second": "In", "second_percent": 12, "third": "Al", "third_percent": 27, "fourth": "Hf", "fourth_percent": 15}, "nominal_atomic_percent": {"Al": 11.51, "Hf": 6.4, "In": 5.12, "O": 57.36, "Zn": 19.62}, "method": "One cell of this glass, which learned potentials quenched from the melt and DFT then relaxed. One cell's values scatter about the glass's. Springs kept the hot anions from pairing. So fast a quench leaves more disorder than a real glass has, and the composition may really crystallise or unmix. VASP then calculated the cells in r²SCAN+rVV10 at one k-point, without spin. A cell counts as relaxed if no force is over 0.15 eV/Å. A learned potential proposes how the ions follow a strain or a field, and directions in which it slides are pinned. That can leave one cell's modulus a fifth too high. The moduli are Voigt's averages, an upper bound. Neighbours are counted within 1.32 times the cation's usual distance to its three nearest anions, and their means are over the cations. The mean bond length averages each kind of bond's median. The formation energy is from the elements' crystals and molecules, whose runs had their own cutoff and k-meshes, with no correction. The electrons' responses are plain r²SCAN's. The spectrum is of independent electrons on a finer mesh, with the empty bands raised by HSE06's shift. Tauc's line is fitted where α is 30,000 to 200,000 per cm, and no gap is given where it ends well below the cells' lowest transitions. The index is at 633 nm, from ε∞ in a finite field, with that spectrum's dispersion.", "check_against_measurements": {"summary": "Against measurements on dense films and bulk glasses of oxides and oxynitrides, this method's mean error, and its root-mean-square error in a change, were: density 1% low and 5% (45 cases); Young's modulus 18% low and 21% (29 cases); index 1% high and 3% (34 cases); dielectric constant κ 3% low and 37% (76 cases); Tauc gap 13% low and 23% (31 cases, and 1 with no value). Over amorphous materials of all sorts, they were 1% high and 2% for 50 bond lengths, and 1% high and 13% for 53 coordination numbers. No formation energy or thermal conductivity was compared.", "properties": {"density": {"bar": "met", "least_change_taken_as_resolved": "12%"}, "Young's modulus": {"bar": "missed, with an error in a change of 21% (23% among films), against a bar of 11% and 64% for predicting no change", "least_change_taken_as_resolved": "26%"}, "refractive index": {"bar": "missed, with an error in a change of 4.1% among films, against a bar of 3.5% and 19% for predicting no change", "least_change_taken_as_resolved": "7%"}, "dielectric constant κ": {"bar": "missed, with an error in a change of 37% (45% among films), against a bar of 15% and 90% for predicting no change", "least_change_taken_as_resolved": "57%"}, "mean bond length": {"bar": "missed, with an error in a change of 2.7% among films, against a bar of 2% and 22% for predicting no change", "least_change_taken_as_resolved": "4%"}, "mean coordination number": {"bar": "missed, with an error in a change of 13% (15% among films), against a bar of 10% and 69% for predicting no change", "least_change_taken_as_resolved": "17%"}}}, "atoms_in_the_cell": {"Al": 11, "Hf": 6, "In": 5, "O": 55, "Zn": 19}, "density_g_per_cm3": 5.859, "youngs_modulus_gpa": 123.445, "mean_coordination": 4.707, "mean_bond_length_angstrom": 1.97, "formation_energy_ev_per_atom": -2.469, "static_dielectric_constant": 12.967, "refractive_index": 1.925, "bulk_modulus_gpa": 118.553, "shear_modulus_gpa": 46.532, "electronic_dielectric_constant": 3.593, "hse06_gap_between_levels_at_gamma_ev": 3.403, "failures": [], "structure_from_the_learned_potential": {"cubic_cell_side_angstrom": 10.505, "positions_angstrom": {"Al": [[8.572, 9.819, 1.482], [0.161, 1.117, 3.417], [2.502, 0.918, 6.775], [1.907, 6.491, 1.69], [7.0, 4.337, 0.259], [4.109, 6.63, 4.014], [4.825, 2.03, 6.151], [5.764, 1.121, 3.485], [0.198, 6.132, 6.92], [5.733, 10.123, 7.016], [6.324, 1.159, 0.321]], "Hf": [[9.123, 9.877, 9.112], [4.137, 2.895, 9.397], [3.059, 1.0, 1.577], [10.483, 9.612, 6.255], [8.185, 1.317, 5.691], [4.111, 6.365, 9.51]], "In": [[7.229, 8.652, 4.37], [7.103, 6.866, 7.092], [8.854, 4.592, 5.261], [6.561, 6.863, 1.855], [2.231, 3.726, 4.574]], "O": [[3.399, 6.01, 2.49], [3.062, 4.62, 9.023], [2.371, 6.934, 0.065], [4.322, 0.24, 3.018], [8.564, 3.549, 0.992], [2.421, 10.013, 0.334], [2.271, 2.42, 0.226], [8.977, 6.138, 6.687], [6.553, 1.566, 2.002], [9.351, 0.65, 2.328], [6.693, 5.047, 5.746], [3.449, 8.024, 4.752], [1.554, 0.23, 2.814], [3.002, 2.373, 5.887], [7.971, 7.99, 8.796], [7.654, 8.625, 2.343], [1.042, 7.704, 2.57], [9.818, 9.101, 0.448], [0.598, 2.848, 3.39], [5.808, 7.1, 3.748], [6.97, 0.232, 4.402], [6.292, 4.652, 2.202], [7.996, 6.015, 0.65], [6.379, 8.65, 6.277], [0.331, 3.475, 8.963], [5.333, 7.425, 0.242], [8.689, 2.974, 6.789], [3.174, 1.275, 8.437], [8.133, 2.879, 4.218], [7.428, 10.271, 0.109], [5.391, 2.483, 4.542], [0.271, 9.167, 8.273], [9.679, 1.15, 9.709], [0.258, 6.318, 8.698], [6.458, 1.279, 6.857], [3.151, 8.03, 8.354], [9.338, 5.786, 3.634], [0.62, 4.588, 6.012], [10.036, 0.754, 4.998], [0.853, 7.514, 6.071], [9.25, 8.636, 4.944], [3.72, 5.193, 5.014], [8.743, 10.395, 7.129], [6.473, 2.594, 9.834], [0.818, 1.191, 7.304], [1.944, 9.982, 5.836], [4.288, 0.266, 6.193], [3.206, 3.029, 2.62], [5.413, 9.852, 8.7], [7.822, 4.59, 9.094], [5.093, 4.622, 10.468], [4.573, 1.217, 0.234], [0.81, 5.132, 1.227], [5.287, 6.28, 7.904], [5.004, 3.261, 7.512]], "Zn": [[3.589, 9.935, 9.288], [8.86, 6.285, 9.381], [0.982, 9.275, 1.454], [6.368, 4.103, 4.055], [1.415, 3.387, 1.704], [0.174, 2.986, 7.099], [10.396, 7.349, 4.075], [6.404, 8.635, 9.756], [7.021, 3.255, 7.899], [2.741, 8.081, 6.492], [1.089, 1.605, 9.284], [3.254, 9.873, 4.352], [4.394, 4.358, 1.9], [8.312, 2.315, 2.391], [9.378, 5.185, 1.84], [9.146, 3.021, 9.712], [1.259, 4.939, 9.709], [4.829, 4.978, 6.546], [1.356, 7.935, 9.227]]}}, "structure_relaxed_by_dft": {"cubic_cell_side_angstrom": 10.483, "positions_angstrom": {"Al": [[8.552, 9.789, 1.479], [0.167, 1.101, 3.415], [2.506, 0.903, 6.756], [1.903, 6.487, 1.692], [6.989, 4.331, 0.25], [4.1, 6.608, 4.001], [4.805, 2.025, 6.136], [5.748, 1.113, 3.467], [0.208, 6.116, 6.908], [5.72, 10.11, 7.021], [6.311, 1.157, 0.305]], "Hf": [[9.087, 9.852, 9.089], [4.143, 2.9, 9.374], [3.053, 1.035, 1.575], [10.468, 9.587, 6.255], [8.168, 1.31, 5.678], [4.1, 6.374, 9.497]], "In": [[7.206, 8.633, 4.374], [7.093, 6.843, 7.085], [8.852, 4.575, 5.253], [6.545, 6.837, 1.867], [2.227, 3.722, 4.561]], "O": [[3.392, 5.982, 2.483], [3.066, 4.628, 9.0], [2.376, 6.953, 0.08], [4.314, 0.232, 2.99], [8.549, 3.542, 0.97], [2.367, 10.047, 0.308], [2.265, 2.447, 0.233], [8.969, 6.138, 6.662], [6.545, 1.558, 1.988], [9.351, 0.635, 2.314], [6.687, 5.001, 5.77], [3.441, 8.018, 4.704], [1.575, 0.209, 2.843], [2.985, 2.373, 5.875], [7.955, 7.97, 8.782], [7.619, 8.608, 2.343], [1.057, 7.699, 2.586], [9.786, 9.05, 0.447], [0.593, 2.831, 3.389], [5.809, 7.048, 3.771], [6.953, 0.233, 4.391], [6.292, 4.63, 2.196], [7.972, 6.008, 0.644], [6.371, 8.638, 6.287], [0.35, 3.441, 8.933], [5.312, 7.415, 0.266], [8.691, 2.967, 6.77], [3.154, 1.287, 8.431], [8.116, 2.868, 4.209], [7.42, 10.249, 0.108], [5.37, 2.471, 4.526], [0.266, 9.136, 8.265], [9.654, 1.143, 9.707], [0.266, 6.291, 8.685], [6.447, 1.29, 6.839], [3.16, 8.025, 8.331], [9.317, 5.774, 3.628], [0.629, 4.579, 5.985], [10.015, 0.739, 4.988], [0.864, 7.5, 6.061], [9.222, 8.615, 4.947], [3.695, 5.188, 5.008], [8.716, 10.376, 7.127], [6.442, 2.601, 9.8], [0.811, 1.145, 7.282], [1.942, 9.949, 5.808], [4.267, 0.275, 6.226], [3.189, 3.014, 2.619], [5.417, 9.866, 8.716], [7.804, 4.594, 9.056], [5.084, 4.622, 10.452], [4.56, 1.222, 0.245], [0.804, 5.14, 1.221], [5.278, 6.266, 7.898], [4.978, 3.254, 7.492]], "Zn": [[3.567, 9.915, 9.259], [8.862, 6.279, 9.373], [0.976, 9.249, 1.431], [6.355, 4.093, 4.051], [1.383, 3.387, 1.699], [0.204, 2.955, 7.072], [10.391, 7.332, 4.088], [6.393, 8.613, 9.755], [7.004, 3.291, 7.83], [2.767, 8.078, 6.461], [1.097, 1.561, 9.277], [3.106, 9.826, 4.215], [4.388, 4.336, 1.88], [8.308, 2.314, 2.377], [9.355, 5.18, 1.83], [9.126, 3.018, 9.654], [1.263, 4.904, 9.688], [4.792, 4.975, 6.542], [1.354, 7.914, 9.209]]}}, "run_times": ["melt and quench on the learned potential PET-MAD-S 1.6 (with VASP's single points, to correct its pressure), 6 runs (96 to 99 atoms): 1,703 to 3,524 s each on 16 vCPUs (AMD EPYC, Intel Xeon).", "r²SCAN+rVV10 relaxation in VASP, 6 runs (96 to 99 atoms): 576 to 3,754 s each on 16 vCPUs (AMD EPYC, Intel Xeon).", "r²SCAN response to a field in VASP, 4 runs (96 to 99 atoms): 1,487 to 3,943 s each on 16 vCPUs (AMD EPYC).", "r²SCAN+rVV10 force constants in VASP, 4 runs (96 to 99 atoms): 1,239 to 6,516 s each on 16 vCPUs (AMD EPYC, Intel Xeon).", "r²SCAN+rVV10 elastic constants in VASP, 6 runs (96 to 99 atoms): 1,910 to 4,744 s each on 16 vCPUs (AMD EPYC, Intel Xeon).", "HSE06 levels in VASP, 4 runs (96 to 99 atoms): 142 to 299 s each on 16 vCPUs (AMD EPYC, Intel Xeon).", "r²SCAN optical spectrum in VASP, 4 runs (96 to 99 atoms): 1,187 to 1,824 s each on 16 vCPUs (AMD EPYC, Intel Xeon)."]}